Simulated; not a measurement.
{"reaction": "TaCl4(OPh) → TaCl4 + OPh", "what": "Loss of OPh from tetrachloro(phenoxo)tantalum as a radical, in the gas", "ligands": {"OPh": "phenoxo"}, "about": "Each species is calculated as one uncharged molecule in vacuum, in its lowest form found, whatever its form in a real solid, liquid or vapour. Molecules are chosen to fill series, and some have never been made.", "series": ["Loss of X from TaCl4X as a radical, in the gas"], "method": {"program": "The DFT code, in Gaussian basis sets, with all electrons and scalar relativity (X2C).", "structures": "Shapes, conformers and spins were searched with the learned potential OrbMol-v2. The lowest few of each spin were then relaxed in PBE0-D3(BJ), which also gave the harmonic vibrations. That used x2c-TZVPPall on C and H, and the energies' basis on other atoms.", "energies": "Single points on those structures, each with a search for lower electronic states, in x2c-TZVPPall (quadruple zeta from K on) with added diffuse functions, and with no counterpoise correction. Open shells are unrestricted, and so is a singlet where that lowers it. Each species has the spin that is lowest in ωB97M-V, which is the main method. ωB97M(2) is a double hybrid. Its second-order term can fail badly for a partly filled d shell, above all in the first row.", "CCSD(T)": "On restricted Hartree–Fock orbitals, in x2c-TZVPPall, plus MP2's change on going to x2c-QZVPPall with added diffuse functions. Hf to Hg instead have cc-pwCVTZ-PP and cc-pwCVQZ-PP, with core potentials. The valence is correlated, with any shells just under it, and the rest is frozen. It isn't extrapolated to a complete basis.", "thermal_terms": "An ideal gas at 1 bar, of rigid rotors with PBE0-D3(BJ)'s unscaled harmonic vibrations. The entropy of modes under about 100 cm⁻¹ is damped by Grimme's formula. Only one conformer counts, so entropies and free energies of floppy molecules are rough. All the methods share these terms, and the spin–orbit shift.", "charges_and_bond_orders": "Intrinsic charges and spin populations come from the DFT code's own form of intrinsic atomic orbitals, and bond orders are Wiberg–Mayer indices in similar orbitals.", "spin_orbit_coupling": "Its shift is that of self-consistent two-component PBE0, in a triple-zeta basis with spin–orbit core potentials on heavy atoms. A light degenerate radical has its first-order lowering instead, and a free F, Cl or Br atom has its hydride's shift plus that lowering (an atom's from the DFT code's built-in PBE atom)."}, "check_against_measurements": "This reaction counts as unchecked, as the check had too few cases like it. On 30 measured transition metals' bond enthalpies (nearly all to F, Cl or methyl, and none of them to Zr or Hf), ωB97M-V is off by a mean of 18 kJ/mol (4.8%), and passes the marks that were set beforehand.", "check_of_the_search": "Of 139 random reactions that were searched again, with 2.5 times the effort and other random starts, 0 of 263 species and 2 of 32 saddles came out over 4 kJ/mol lower. The largest fall in a barrier was 41 kJ/mol (13%). The reaction enthalpies moved by a mean of 0.1 kJ/mol (0.04%). That leaves out 1 whose repeat hadn't ended.", "products_less_reactants": {"enthalpy_at_298_K_kJ_per_mol": {"ωB97M-V": 299.6, "PBE0-D3(BJ)": 304.5, "r²SCAN-D4": 308.4, "ωB97M(2)": 322.8, "CCSD(T)": 322.9}, "agreement": "The 5 values agree on its sign. They span 23 kJ/mol, or 8% of ωB97M-V's.", "its_parts_kJ_per_mol": {"ωB97M-V electronic energy": 312.4, "spin–orbit shift": -3.0, "PBE0-D3(BJ) zero-point energy": -9.8, "heating to 298 K": 0.0}, "PBE0-D3(BJ)_entropy_at_298_K_J_per_mol_K": 182, "ωB97M-V_Gibbs_energy_at_1_bar_kJ_per_mol": {"298 K": 245, "500 K": 206, "700 K": 168}, "D3(BJ)_dispersion's_part_of_PBE0's_value_kJ_per_mol": 17.0}, "the_broken_bond_in_PBE0-D3(BJ)": {"ligand": "OPh", "distances_Å": {"Ta–O": 1.859}, "bond_order": 1.04, "relaxed_force_constant_N_per_m": 423, "ligand's_intrinsic_charge_e": -0.2, "ligand's_Bader_charge_e": -0.48, "electronic_energy_to_part_the_unrelaxed_fragments_kJ_per_mol": 421, "their_relaxation_afterwards_kJ_per_mol": {"the rest": -80, "the ligand": -23}}, "ceilings_on_the_rate": {"method": "A rough ceiling, as no path was searched: the equilibrium constant, times the rate at which the two products would rejoin if every collision of hard spheres 5 Å across did so, and at most kT/h. A barrier to rejoining, a change of spin or the need to line up makes the real rate lower, perhaps by powers of ten. It's the forward rate alone, in the high-pressure limit, so a small molecule at a reactor's pressure can be far slower, and a surface far faster. The rates aren't checked against measurements, and an error of 10 kJ/mol changes one 8-fold at 300 °C. The methods share their entropies, whose error can be tenfold too, and isn't in the spread.", "200 °C": {"log10_of_the_rate_per_s": {"ωB97M-V": -13.7, "PBE0-D3(BJ)": -14.3, "r²SCAN-D4": -14.7, "ωB97M(2)": -16.3, "CCSD(T)": -16.3}, "spread_across_methods_in_powers_of_ten": 2.6, "in_ωB97M-V": {"set_by": "the products' parting", "ΔH_kJ_per_mol": 298, "log10_of_the_prefactor_of_exp(−ΔH/RT)_per_s": 19.2}}, "300 °C": {"log10_of_the_rate_per_s": {"ωB97M-V": -7.9, "PBE0-D3(BJ)": -8.4, "r²SCAN-D4": -8.7, "ωB97M(2)": -10.0, "CCSD(T)": -10.0}, "spread_across_methods_in_powers_of_ten": 2.1, "in_ωB97M-V": {"set_by": "the products' parting", "ΔH_kJ_per_mol": 297, "log10_of_the_prefactor_of_exp(−ΔH/RT)_per_s": 19.1}}, "400 °C": {"log10_of_the_rate_per_s": {"ωB97M-V": -3.9, "PBE0-D3(BJ)": -4.2, "r²SCAN-D4": -4.5, "ωB97M(2)": -5.7, "CCSD(T)": -5.7}, "spread_across_methods_in_powers_of_ten": 1.8, "in_ωB97M-V": {"set_by": "the products' parting", "ΔH_kJ_per_mol": 295, "log10_of_the_prefactor_of_exp(−ΔH/RT)_per_s": 19.1}}}, "species": [{"species": "TaCl4(OPh)", "name": "tetrachloro(phenoxo)tantalum", "formula": "C6H5Cl4OTa", "spin": "singlet", "starts_relaxed": {"by the learned potential": 32, "by DFT, until clearly higher": 4}, "in_PBE0-D3(BJ)": {"bonds_to_the_centre": [{"ligand": "Cl", "count": 1, "distances_Å": {"Ta–Cl": 2.328}, "bond_order": 0.9, "relaxed_force_constant_N_per_m": 223, "ligand's_intrinsic_charge_e": -0.36}, {"ligand": "Cl", "count": 2, "distances_Å": {"Ta–Cl": 2.287}, "bond_order": 1.0, "relaxed_force_constant_N_per_m": 221, "ligand's_intrinsic_charge_e": -0.28}, {"ligand": "Cl", "count": 1, "distances_Å": {"Ta–Cl": 2.274}, "bond_order": 1.03, "relaxed_force_constant_N_per_m": 234, "ligand's_intrinsic_charge_e": -0.27}, {"ligand": "OPh", "count": 1, "distances_Å": {"Ta–O": 1.859}, "bond_order": 1.04, "relaxed_force_constant_N_per_m": 423, "ligand's_intrinsic_charge_e": -0.2}], "angles_degrees": {"Cl–Ta–Cl": [89, 90, 91, 119, 120, 121], "Cl–Ta–O": [89, 92, 176]}, "centre's_charge_e": {"intrinsic": 1.4, "Bader": 2.68}, "dipole_moment_D": 3.85, "highest_filled_level_eV": -7.36, "orbital_gap_eV": 4.54, "zero_point_energy_kJ_per_mol": 263.7, "entropy_at_298_K_J_per_mol_K": 509, "strongest_harmonic_infrared_bands_[cm⁻¹,km/mol]": [[348, 93], [394, 150], [954, 195], [1311, 425], [1530, 128]], "atoms_Å": "Ta 0.000 0.000 0.000; Cl -0.096 -0.743 2.204; Cl -1.588 1.569 0.495; Cl -0.597 -2.087 -0.709; Cl 2.205 0.518 0.209; C 0.614 1.394 -3.882; C 0.260 1.779 -5.163; C -1.065 1.724 -5.574; C -2.043 1.281 -4.696; C -1.707 0.891 -3.410; C -0.377 0.953 -3.013; O -0.042 0.580 -1.766; H 1.641 1.430 -3.541; H 1.026 2.123 -5.847; H -1.334 2.026 -6.578; H -3.078 1.236 -5.012; H -2.455 0.543 -2.710"}}, {"species": "TaCl4", "name": "tantalum tetrachloride", "formula": "Cl4Ta", "spin": "doublet", "⟨S²⟩_in_ωB97M-V": 0.752, "starts_relaxed": {"by the learned potential": 16, "by DFT, until clearly higher": 5}, "in_PBE0-D3(BJ)": {"bonds_to_the_centre": [{"ligand": "Cl", "count": 4, "distances_Å": {"Ta–Cl": 2.266}, "bond_order": 1.06, "relaxed_force_constant_N_per_m": 278, "ligand's_intrinsic_charge_e": -0.29}], "angles_degrees": {"Cl–Ta–Cl": [103, 124]}, "centre's_charge_e": {"intrinsic": 1.15, "Bader": 2.23}, "centre's_intrinsic_spin_population": 0.91, "dipole_moment_D": 0.0, "highest_filled_level_eV": -5.84, "orbital_gap_eV": 2.72, "zero_point_energy_kJ_per_mol": 12.6, "entropy_at_298_K_J_per_mol_K": 382, "strongest_harmonic_infrared_bands_[cm⁻¹,km/mol]": [[107, 7], [392, 58], [406, 204]], "atoms_Å": "Ta 0.000 0.000 0.000; Cl 0.661 -1.938 -0.971; Cl 1.082 1.975 -0.246; Cl 0.254 -0.437 2.209; Cl -1.998 0.399 -0.992"}}, {"species": "OPh", "name": "phenoxyl radical", "formula": "C6H5O", "smiles": "[O]c1ccccc1", "spin": "doublet", "⟨S²⟩_in_ωB97M-V": 0.799}], "run_times": ["search over shapes, conformers and spins, with the learned potential OrbMol-v2, 3 runs (5 to 17 atoms): 22 to 129 s each on 4 vCPUs (AMD EPYC).", "PBE0-D3(BJ) relaxations and vibrations, in the DFT code (17 atoms): 833 s on 16 vCPUs (AMD EPYC).", "single points in four functionals, with PBE0's charges and bond orders, in the DFT code (17 atoms): 177 s on 16 vCPUs (AMD EPYC).", "PBE0-D3(BJ) relaxations and vibrations, in the DFT code, 2 runs (5 to 12 atoms): 124 to 1,761 s each on 4 vCPUs (AMD EPYC).", "single points in four functionals, with PBE0's charges and bond orders, in the DFT code, 2 runs (5 to 12 atoms): 112 to 140 s each on 4 vCPUs (AMD EPYC).", "PBE0 single points without and with spin–orbit coupling, in the DFT code (17 atoms): 44 s on 8 vCPUs (AMD EPYC).", "CCSD(T) in a triple-zeta basis, and MP2 in a quadruple-zeta one, in the DFT code (17 atoms): 43 s on one H200.", "PBE0 single points without and with spin–orbit coupling, in the DFT code, 2 runs (5 to 12 atoms): 41 to 47 s each on 4 vCPUs (AMD EPYC).", "CCSD(T) in a triple-zeta basis, and MP2 in a quadruple-zeta one, in the DFT code, 2 runs (5 to 12 atoms): 214 s each on 16 vCPUs (AMD EPYC).", "PBE0-D3(BJ) single points of the two unrelaxed fragments, in the DFT code (5 atoms): 45 s on 8 vCPUs (AMD EPYC)."]}